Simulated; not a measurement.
{"formula": "SrZr4(PO4)6", "space_group": "R-3", "property": "lattice thermal conductivity", "of": {"temperature_K": 600}, "method": {"name": "the phonons' Boltzmann equation with three-phonon, four-phonon and isotope scattering, and wave-like tunnelling between branches, on forces from r²SCAN", "program": "The DFT code, phono3py 4.13 and FourPhonon 1.3, with our own scripts for the force constants", "known_error": "In our tests near 300 K, some in PBEsol, crystals that were too anharmonic for this method or had imaginary modes came out at 0.3 to 4 times the measured value."}, "notes": ["The crystal is taken as perfectly ordered, and any mixing of its elements on one kind of site, as in a solid solution, would usually lower the conductivity, and greatly if their masses differ widely.", "An element's sites are numbered in the order in which the structure lists them.", "Wavevectors q are in the reciprocal axes of the conventional cell.", "The remaining notes are on the crystal's structure and ground state.", "The gap in r²SCAN is typically 20 to 30% too narrow, by our tests."], "caution": "Some of these results are doubtful; see the notes after them.", "structure": {"cell": {"a": 8.738, "c": 23.458}, "sites": [["Sr", "3a", 0, 0, 0], ["Zr", "6c", 0, 0, 0.1496], ["Zr", "6c", 0, 0, 0.3559], ["P", "18f", 0.0083, 0.2907, 0.7476], ["O", "18f", 0.0025, 0.1822, 0.0881], ["O", "18f", 0.0035, 0.8086, 0.1972], ["O", "18f", 0.0568, 0.2201, 0.4029], ["O", "18f", 0.0652, 0.2187, 0.6975]], "relaxed_in": "r²SCAN", "starting_structure": "a calculated one from the Materials Project"}, "values": {"conductivity_W_per_m_K": null}, "ground_state": {"method": "r²SCAN", "program": "dft", "energy_above_hull_meV_per_atom": 0, "magnetic_order": "none"}, "notes_on_the_results": {"notes": ["The conductivity isn't settled, since the calculation gives its phonons a mean width of 15.1% of their frequencies, counting none as over 100%, which is too wide for the method, whose limit is 8%. That width may be the method's error, since the crystal has stiff bonds, with phonons up to 1230 cm⁻¹, and where such bonds swing, as in a molecular ion, this method can overstate four-phonon scattering. Without four-phonon scattering, whose calculated rates are unsure once they are so high, the mean width would be 6.3%. The fitted force constants give no imaginary phonon.", "The solution itself came to 0.99 W/(m K), as a mean over directions. That and the figures below may be far off, and count as no values. In our tests, crystals that were too anharmonic mostly came out at 0.4 to 0.9 times their measured conductivities, but CuI at 4 times. The force constants were fitted to the forces in 48 randomly displaced supercells, with Born charges found by perturbation theory with r²SCAN.", "By direction, the solution came to 0.99 W/(m K) in the plane of a and b, and 0.98 along c.", "The heat capacity is 2.42 MJ/(m³ K). In displacements as large as classical thermal motion's, the cubic forces are 18% of the harmonic ones. The strongest bonds set that figure, which says little of a loosely held atom. Over all the modes, most of which carry little heat, the phonons' widths are on average 15.1% of their frequencies, and would be 6.3% without four-phonon scattering. Four-phonon collisions make 43% of the scattering of those that carry the heat.", "Half of the heat is carried by phonons below 110 cm⁻¹, and nine tenths below 378, in a spectrum that reaches 1230 and whose widest gap runs from 656 to 980. Half is carried by free paths of over 0.48 nm, in modes that hold 4.1% of the heat capacity. Half is carried by phonons that are faster than 1.9 km/s, and half by those that live longer than 0.29 ps. These medians follow whichever modes still carry the heat, so more scattering can raise them.", "By frequency, in steps of 100 cm⁻¹ from zero, the shares of the heat are 46, 24, 12, 11, 2 and 2%, with 4% above 600. By branch, counted from the lowest at each wavevector, the first 6 carry 6, 15, 13, 2, 4 and 1%, and the other 99 together 58%.", "These are the 8 modes with the largest shares of the heat on this mesh of 225 wavevectors, each with its number of equivalent wavevectors, its frequency, speed and lifetime, and their joint share: branch 3 at q = (0, 0, 1/3), ×2, 31 cm⁻¹, 6.3 km/s, 3.7 ps, 5.8%; branch 2 at q = (1/5, 0, 0), ×6, 35 cm⁻¹, 3.9 km/s, 1.3 ps, 4.9%; branch 2 at q = (1/5, 0, 1/3), ×6, 34 cm⁻¹, 3.4 km/s, 1.4 ps, 3.2%; branch 2 at q = (0, 1/5, 1/3), ×6, 31 cm⁻¹, 2.8 km/s, 1.2 ps, 1.9%; branch 1 at q = (0, 1/5, 1/3), ×6, 29 cm⁻¹, 2.6 km/s, 1.4 ps, 1.9%; branch 1 at q = (1/5, 0, 0), ×6, 29 cm⁻¹, 2.2 km/s, 1.5 ps, 1.8%; branch 1 at q = (0, 0, 1/3), ×2, 20 cm⁻¹, 3.8 km/s, 2.3 ps, 1.3%; branch 2 at q = (0, 0, 1/3), ×2, 20 cm⁻¹, 3.8 km/s, 2.3 ps, 1.3%. The modes nearest Γ also stand for the longer waves that the mesh misses, so their shares, and those of the lowest frequencies, depend on the mesh. The four-phonon rates are sampled at random, so the lifetime and share of a mode that is scattered mostly that way can be far off.", "It would be 23% higher without four-phonon scattering, the same with one isotope of each element, and the same by relaxation times. Tunnelling between modes gives 81% of it, or 0.81 W/(m K), which is left out of the shares of the heat above. In grains of 100 nm, whose walls scatter every phonon, it is 0.98 W/(m K), or 99% as much. Of the heat in those grains, tunnelling aside, half is carried below 113 cm⁻¹ and nine tenths below 381, and the lowest three branches carry 33%. With the bulk crystal's tunnelling, the conductivity within such a grain is 0.99 W/(m K) along a, 0.99 along b and 0.97 along c. Tunnelling isn't calculated again for the mean values without four-phonon scattering, with one isotope of each element and in grains, but is held at 0.81 W/(m K).", "By the fitted force constants, the lowest optical mode at Γ is 41 cm⁻¹, moving the atoms mostly perpendicular to c, with 64% of its kinetic energy on Sr and 29% on O (18% on O4); and the lowest mode of the waves that double the cell, at q = (0, 1/2, 1), is 17 cm⁻¹, moving the atoms mostly perpendicular to c, with 57% of its kinetic energy on Sr and 33% on O (14% on O4 and 10% on O2). Under 40 cm⁻¹ the fit can be off by tens of cm⁻¹, and can hide a weak instability.", "At 600 K its phonons are strongly damped. Heat then also shifts their frequencies, which is left out, and can change the value by a third or more. The widths and the four-phonon share may be too high, and the conductivity too low, since the crystal has stiff bonds, with phonons up to 1230 cm⁻¹, and where such bonds swing, as in a molecular ion, this method can overstate four-phonon scattering.", "A separate calculation of its harmonic spectrum, by frozen waves, found no imaginary mode at its own wavevectors."]}, "run_times": {"this_property": ["Drawing of randomly displaced supercells: 3 s on 4 vCPUs (AMD EPYC).", "r²SCAN single point, 52 runs: from 10 s (105 atoms, 2 k-points) to 45 s (140 atoms, 2×2×2 k-mesh) on 16 vCPUs (AMD EPYC), summing to 20 min.", "r²SCAN DFPT permittivity and Born charges with their ground state (35 atoms, 25 k-points, further k-points of its own for the field's response): 23 s on 16 vCPUs (AMD EPYC).", "phono3py and FourPhonon, phonon Boltzmann transport with three-phonon scattering and randomly sampled four-phonon processes, after a fit of force constants to given forces (35 atoms, 225 three-phonon q-points): 10 min on 16 vCPUs (Intel Xeon).", "Together these used 8.0 vCPU-hours."]}}